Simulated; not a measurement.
{"formula": "NaCoZrSe3", "space_group": "P2_1/m", "property": "orbital make-up of the electronic states", "method": {"name": "r²SCAN, with Löwdin's projections of the states", "program": "our DFT code", "known_error": "In our tests on 61 crystals, our DFT code and VASP agreed within 0.05 eV on a centre and 1 point on a share nine times in ten, but another choice of orbitals often changes a share by 10 to 60% of itself, and typically moves a centre by 0.1 eV, or by 0.3 for an early metal's d and 0.7 for a metal's p."}, "notes": ["Our DFT code projects the states on free atoms' orbitals, made orthogonal by Löwdin's method, and our own script averages over energy, so counts and shares are approximate.", "A shell's centre is the mean energy of the middle 80% of its filled states, over all its element's atoms, and its marks are the means around their 10% and 90% points. Its count includes its share of the bonds, so a formally empty shell has one too.", "Energies are from the valence-band top, and states are counted down to −12 eV, or −17 for Zr 4d and Se 4p. A shell may have gaps between its marks, so its centre is a mean and needn't be a level. Weight in a distant band can pull a mark far out, and the centre too.", "The shares of the highest filled and the lowest empty state are means over any states that are degenerate with them. Those within 0.3 eV can differ, since a flatter band nearby can outweigh that state.", "The rest of the states lies in shells that aren't named, such as most elements' outer s, or in no orbital, as between the atoms. Most metals' empty p shells aren't projected on, so their neighbours' counts and shares take in part of that weight.", "These states are calculated without spin–orbit coupling, which would split Se 4p.", "The remaining notes are on the crystal's structure and ground state.", "r²SCAN's large moments can open a gap in a chalcogenide or pnictide of Fe, Co or Ni that is really a metal, as FeSe is, though a real gap may also be over twice as wide.", "r²SCAN can choose the wrong magnetic order, or give one to a crystal that really has none.", "r²SCAN puts the magnetic metals Cr, Fe and Co too low in energy beside many of their compounds, so this crystal's energy above the hull may be too high."], "caution": "The crystal's structure or ground state is in some doubt; see the notes after the results.", "structure": {"cell": {"a": 7.98, "b": 3.797, "c": 9.428, "beta": 108.05}, "sites": [["Na", "2e", 0.2323, 0.25, 0.2624], ["Co", "2e", 0.0805, 0.25, 0.5993], ["Zr", "2e", 0.6929, 0.25, 0.1731], ["Se", "2e", 0.0822, 0.25, 0.8546], ["Se", "2e", 0.5625, 0.25, 0.8586], ["Se", "2e", 0.7583, 0.25, 0.4657]], "relaxed_in": "r²SCAN", "starting_structure": "a calculated one from the Alexandria database"}, "values": {"filled_shells": {"Co 3d": {"electrons_per_atom": 7.7, "centre_eV": -2.23, "lower_mark_eV": -4.3, "upper_mark_eV": -0.6}, "Zr 4d": {"electrons_per_atom": 2.8, "centre_eV": null, "lower_mark_eV": null, "upper_mark_eV": -0.9}, "Se 4p": {"electrons_per_atom": 4.7, "centre_eV": -3.25, "lower_mark_eV": -5.0, "upper_mark_eV": -1.3}}, "shares_within_0.3_eV_of_the_valence_band_top_percent": {"Co 3d": 49, "Se 4p": 32, "Zr 4d": 14, "the rest": 4}, "shares_within_0.3_eV_of_the_conduction_band_bottom_percent": {"Zr 4d": 71, "Se 4p": 12, "Co 3d": 9, "the rest": 8}, "shares_of_the_highest_filled_state_percent": {"Se 4p": 45, "Co 3d": 39, "Zr 4d": 13, "the rest": 3}, "shares_of_the_lowest_empty_state_percent": {"Zr 4d": 75, "Se 4p": 8, "Co 3d": 8, "the rest": 8}}, "ground_state": {"method": "r²SCAN", "program": "our DFT code", "energy_above_hull_meV_per_atom": 16, "magnetic_order": "antiferromagnetic"}, "notes_on_the_results": {"notes": ["Part of Zr 4d lies far down, among the s bands, which pull its lower mark down to −9.0 eV, and can pull its centre too, which comes out at −3.26 eV, so neither is given as a value.", "The remaining notes are on the crystal's structure and ground state.", "Against the structure on which the magnetic orders were first compared, the lowest one's relaxation strains the crystal by up to 1.5% and shifts atoms by up to 0.11 Å."]}, "run_times": {"this_property": ["Our DFT code, r²SCAN single point with density of states (12 atoms, 128 k-points, 840-point k-mesh for the density of states, spin-polarised): 3.6 min on 16 vCPUs (Intel Xeon)."]}}